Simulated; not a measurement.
{"formula": "CaPtZn3", "space_group": "Cmcm", "property": "relaxed structure and formation energy", "method": {"name": "r²SCAN", "program": "our DFT code", "known_error": "On alloys and other crystals with few anions or none in our tests, it missed measured formation enthalpies by 0.05 eV per atom and volumes by 1.5% on average. Its competing phases and elements may have used any of our builds. Put on one zero, their energies agreed within 0.13 meV per atom in nine of ten, but about one magnetic run in fifty ended in another state."}, "notes": ["A learned potential took the relaxation's first steps, and DFT finished it. No distortion of lower symmetry was looked for, except any that an order of spins or orbitals brings, so the crystal may be unstable against one.", "The values with spin–orbit coupling rest on a further run, with no atom moved. All the others leave it out. In our tests on six compounds, our DFT code and VASP differed by 0.01 eV per atom on average in the coupling's effect on the formation energy.", "The hull is built from a list of measured and predicted phases of these elements, in the same method. Most of those were relaxed by a learned potential and then loosely by DFT, which in a few left the potential's cell as it was.", "In our tests the cohesive energies of 22 transition metals missed by 0.4 eV per atom on average, and a compound carries its elements' errors in proportion.", "The states at the Fermi level are averaged over about 0.1 eV.", "A label such as Zn1 counts that element's sites, in the structure's order.", "The formation energy is relative to fcc Ca, fcc Pt and hcp Zn.", "Our list of phases has no other structure of this formula, so none was compared."], "values": {"formation_energy_eV_per_atom": -0.523, "energy_above_hull_meV_per_atom": 50, "cohesive_energy_eV_per_atom": 2.96, "band_gap_eV": 0.0, "states_at_fermi_level_per_eV_per_atom": 0.35, "unenhanced_sommerfeld_coefficient_mJ_per_K2_per_mol_of_atoms": 0.83, "density_g_per_cm3": 7.71, "volume_Å3_per_atom": 18.57, "magnetic_order": "none", "formation_energy_with_spin_orbit_eV_per_atom": -0.508, "band_gap_with_spin_orbit_eV": 0.0, "states_at_fermi_level_with_spin_orbit_per_eV_per_atom": 0.35, "dimensions_of_bonding": 3, "is_polar": false, "nearest_neighbours_Å": {"Pt–Zn": 2.47, "Ca–Zn": 3.13}, "neighbours": {"Ca": "12 Zn at 3.13 to 3.45 Å and 4 Pt (2 at 3.14 and 2 at 3.22 Å)", "Pt": "5 Zn (1 at 2.47 and 4 at 2.55 Å) and 4 Ca (2 at 3.14 and 2 at 3.22 Å)", "Zn1": "1 Pt at 2.47 Å, 4 Zn at 2.56 Å and 4 Ca (2 at 3.13 and 2 at 3.15 Å)", "Zn2": "2 Pt at 2.55 Å, 6 Zn at 2.56 to 3.01 Å and 4 Ca (2 at 3.42 and 2 at 3.45 Å) [distorted cuboctahedron]"}, "lowest_mixture_of_other_formulas": [{"formula": "CaPtZn", "space_group": "Pnma", "share_of_atoms": 0.437, "formation_energy_eV_per_atom": -0.862, "structure_is_by_analogy": true}, {"formula": "Ca4Zn51", "space_group": "R-3", "share_of_atoms": 0.373, "formation_energy_eV_per_atom": -0.196, "structure_is_from": "the Materials Project"}, {"formula": "CaPt2Zn4", "space_group": "P4_2/mnm", "share_of_atoms": 0.19, "formation_energy_eV_per_atom": -0.65, "structure_is_from": "Alexandria"}], "energy_above_that_mixture_meV_per_atom": 50}, "structure": {"cell": {"a": 5.864, "b": 11.008, "c": 5.755}, "sites": [["Ca", "4c", 0, 0.2466, 0.25], ["Pt", "4c", 0, 0.8665, 0.25], ["Zn", "4c", 0, 0.6422, 0.25], ["Zn", "8e", 0.2568, 0, 0]], "relaxed_in": "r²SCAN", "before_relaxation": {"source": "a calculated one from the Alexandria database", "space_group": "Cmcm", "cell": {"a": 5.829, "b": 11.448, "c": 5.751}, "sites": [["Ca", "4c", 0, 0.249, 0.25], ["Pt", "4c", 0, 0.8621, 0.25], ["Zn", "4c", 0, 0.6428, 0.25], ["Zn", "8e", 0.2518, 0, 0]]}}, "notes_on_the_results": {"notes": ["No lower state came from starting with parallel spins."]}, "run_times": {"relaxation_and_ground_state": ["The learned potential PET-MAD, first guess at the structure, which DFT may not use (10 atoms): 15 s on 4 vCPUs (AMD EPYC).", "Our DFT code, r²SCAN single point, 5 runs (10 atoms): from 9 s (200 k-points, light settings) to 22 s (504 k-points) on 4 vCPUs (AMD EPYC), summing to 83 s.", "Our DFT code, r²SCAN relaxation, 2 runs (10 atoms): 12 s (504 k-points, 4 steps) and 13 s (200 k-points, 6 steps) on 16 vCPUs (AMD EPYC).", "Our DFT code, r²SCAN single point with band energies (10 atoms, 256 k-points, bands at 211 k-points): 15 s on 16 vCPUs (AMD EPYC).", "Our DFT code, r²SCAN single point with density of states (10 atoms, 90 k-points, 720-point k-mesh for the density of states): 10 s on 16 vCPUs (AMD EPYC).", "Our DFT code, r²SCAN+SOC single point with density of states (10 atoms, 90 k-points, 720-point k-mesh for the density of states): 33 s on 16 vCPUs (AMD EPYC).", "Together these used 29 vCPU-minutes."]}}